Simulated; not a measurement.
{"formula": "V5Mo4Fe", "space_group": "P4/mmm", "property": "electric field gradients and quadrupole couplings", "method": {"name": "r²SCAN", "program": "dft", "known_error": "In our tests on 74 crystals, none a known magnet or with a U, 83 quadrupole couplings lay typically 10% from the measured ones, but small ones can be far off, and in four salts with nearly degenerate d orbitals Fe's Mössbauer splittings were mostly 1.6 to 3 times too large."}, "notes": ["The gradients are those of the magnetic state, whose order, uneven filling of the orbitals or slight distortion can give a site a gradient or an asymmetry that the structure's symmetry forbids. An NQR line leaves out the hyperfine field of that order, which would split it.", "The remaining notes are on the crystal's structure and ground state.", "r²SCAN puts the magnetic metals Cr, Fe and Co too low in energy beside many of their compounds, so one that has been made can seem unstable, most of all where that element is among its competing phases.", "r²SCAN can give a metal moments that are too large, or that the real one lacks, and can choose the wrong order."], "caution": "Some of these results are doubtful; see the notes after them.", "values": {"sites": null}, "structure": {"cell": {"a": 3.045, "c": 15.102}, "sites": [["V", "1a", 0, 0, 0], ["V", "2g", 0, 0, 0.2034], ["V", "2g", 0, 0, 0.4042], ["Mo", "2h", 0.5, 0.5, 0.1014], ["Mo", "2h", 0.5, 0.5, 0.3048], ["Fe", "1d", 0.5, 0.5, 0.5]], "relaxed_in": "r²SCAN", "starting_structure": "a calculated one from the Alexandria database"}, "ground_state": {"method": "r²SCAN", "program": "dft", "energy_above_hull_meV_per_atom": 17, "magnetic_order": "antiferromagnetic", "kind_of_order_is_decided_in_this_method": false}, "notes_on_the_results": {"notes": ["The gradients are for atoms at rest. Vzz is the tensor's principal value of largest size, in 10²¹ V/m², and η its asymmetry. C_Q is the size of eQVzz/h, for ⁵¹V, which has spin 7/2 and Q = −52 mb (Stone, IAEA, INDC(NDS)-0833, 2021). A site's number counts its element's sites in the structure's order. None is given as a value, since a gradient at V didn't settle.", "The gradient at V1 didn't settle, since its Vzz of about +0.24 changes by 0.15 on a coarser mesh of k-points.", "The gradient at V2 didn't settle, since its Vzz of about −0.05 changes by 0.08 on a coarser mesh of k-points.", "At V3, Vzz = +0.89 along c (towards a neighbouring V) and η = 0, so ⁵¹V has C_Q = 1.12 MHz and its highest NQR line at 0.240 MHz.", "By Löwdin's projections, V3's d orbitals hold 3.92 electrons, and dxy + dx²−y² − (dxz + dyz)/2 − dz² is +0.01, with z along the axis of Vzz. These counts move charge from anions to cations, so they compare only between sites with like neighbours, and to about 0.03 electron. A positive imbalance makes Vzz more positive, but uneven p orbitals, which aren't counted, often outweigh it.", "Vzz at other sites: Mo1 −0.18, Mo2 +2.22, Fe −2.93. Vzz at Mo1 is unsure, since it changes much with the k-points.", "At another element's site that isn't called unsure, a coarser mesh of k-points may change the gradient by up to a quarter, or by 0.04 × 10²¹ V/m² where it is small.", "The remaining notes are on the crystal's structure and ground state.", "The magnetic order is undecided, since the lowest states are too close to rank with confidence."]}, "run_times": {"this_property": ["r²SCAN single point with electric field gradients, 2 runs (20 atoms, spin-polarised): 89 s (324 k-points) and 2.5 min (900 k-points) on 16 vCPUs (AMD EPYC).", "r²SCAN single point (20 atoms, 338 k-points, spin-polarised): 82 s on 16 vCPUs (AMD EPYC).", "Together these used 86 vCPU-minutes."]}}